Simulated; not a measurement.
{"formula": "CaCoIrB2", "space_group": "I-4m2", "property": "optical response and colour of a metal", "method": {"name": "r²SCAN", "program": "dft", "known_error": "In our tests on 21 metals, its reflectance near 633 nm missed the measured one by 4 percentage points in the median, but by 19 to 28 in copper, TiN and AuAl₂, and in an earlier test by 38 in VN."}, "notes": ["The spectrum is that of independent particles, without local fields or spin–orbit coupling. The free electrons' damping isn't calculated, but taken as 0.1 eV. The transitions between bands are smeared by 0.1 eV, and their lifetimes, which would smooth peaks and dips, are left out.", "A reflectance is a flat surface's at normal incidence, and the colour is that of its mirror reflection in daylight. They and ε are means over polarisations. The film is free-standing and has that mean ε, and the sunlight is AM1.5G. The sphere is far smaller than the wavelength, and a value for a range is a mean over photon energy. The dip is the lowest clear local minimum from 390 to 750 nm, and its place is only rough.", "The lowest plasmon is taken as the first energy at which ε₁ rises through zero with an ε₂ under 2, or under 5 if that zero is sharp. The strongest peak of energy loss can lie far higher. Over 8 eV ε₁ often grazes zero, so the plasmon can be many eV wide, and another zero could have counted. Its energy hasn't been tested against measurement.", "The remaining notes are on the crystal's structure and ground state.", "r²SCAN puts the magnetic metals Cr, Fe and Co too low in energy beside many of their compounds, so one that has been made can seem unstable, most of all where that element is among its competing phases."], "structure": {"cell": {"a": 3.73, "c": 9.879}, "sites": [["Ca", "2a", 0, 0, 0], ["Co", "2c", 0, 0.5, 0.25], ["Ir", "2d", 0, 0.5, 0.75], ["B", "4e", 0, 0, 0.3347]], "relaxed_in": "r²SCAN", "starting_structure": "a calculated one from the Alexandria database"}, "values": {"unscreened_plasma_energy_of_free_electrons_eV": 1.93, "least_unscreened_plasma_energy_over_polarisations_eV": 1.47, "polarisation_of_plasmon_and_onset": "across c", "lowest_plasmon_eV": 16.96, "interband_onset_eV": null, "reflectance_percent": {"450 nm": 29, "550 nm": 39, "633 nm": 42, "650 nm": 42}, "permittivity_at_633_nm": {"ε1": 2.2, "ε2": 12}, "dip_in_reflectance": {"wavelength_nm": 440, "reflectance_percent": 29}, "interband_ε2": {"0.5 eV": 69, "0.75 eV": 42, "1 eV": 31, "1.25 eV": 18, "1.5 eV": 16, "2 eV": 12, "3 eV": 6.9, "5 eV": 6.3}, "colour_CIELAB": {"L*": 68, "a*": 1, "b*": 11, "C*": 11}, "sunlight_absorbed_by_an_opaque_piece_percent": 53, "daylight_through_a_10_nm_film_percent": 40, "width_of_hyperbolic_range_eV": 0.0, "absorption_of_a_small_sphere_in_water_um2_per_um3": {"400 to 700 nm": 17, "700 to 1350 nm": 9.0}, "mean_interband_ε2_from_800_to_2500_nm": 33}, "ground_state": {"method": "r²SCAN", "program": "dft", "energy_above_hull_meV_per_atom": 60, "magnetic_order": "none"}, "notes_on_the_results": {"notes": ["The free electrons' plasma energy is 1.93 eV (2.1 across c and 1.5 along c). The plasmon is given for light polarised across c, where the crystal conducts best. That polarisation's ε₁ first rises through zero at 0.21 eV, but with an ε₂ of 58 that is too damped to count as a plasmon. The lowest zero that is sharp, or has little loss, is the plasmon at 16.96 eV. By axis, the lowest plasmons are: none under 8 eV (a zero at 0.21 eV is too damped) across c and 1.57 eV (a zero at 0.16 eV is too damped) along c.", "Up to 8 eV, the mean ε₂ of the transitions between bands has local peaks of 69 at 0.5 eV, 12 at 4.0 eV and 6.5 at 6.0 eV. For light polarised across c, the ε₂ of the transitions between bands is already over 1 at 0.3 eV, the lowest energy that is looked at, so no onset is given. A clear window, in which it stays under 1 just above the plasmon, is looked for only where the plasmon lies under 5 eV.", "At 633 nm, by axis, ε is 0.90 + 14i across c and 4.8 + 8.1i along c. Depending on the polarisation, it reflects 46% across c and 32% along c, a contrast of 14 points.", "Between 0.5 and 5 eV, a small sphere of it in water absorbs with its most prominent peak at 1.50 eV, where its cross-section for each volume is 16 μm² per μm³ and ε is −1.9 + 4.3i for the polarisation that absorbs most. By 5 eV that cross-section has risen further, to 55. The sphere's plasmon needs ε₁ near −3.5 and a small ε₂.", "From 4.05 eV to 5.50 eV, ε₁ is negative for one polarisation and positive for another, and that is the widest of several such stretches. But to count as hyperbolic it has to be larger in size than ε₂ in both, and no such range is 0.05 eV wide. Within that stretch it comes nearest at 4.20 eV, where ε is −3.5 + 11i across c and 2.7 + 5.8i along c."]}, "run_times": {"this_property": ["r²SCAN single point with independent-particle optics (5 atoms, 864 k-points, 64 bands, k·p interpolation between the k-points): 35 s on 4 vCPUs (AMD EPYC)."]}}